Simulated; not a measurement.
{"material": "amorphous SiO₂/largely crystalline HfO₂ with an oxide layer of 50% Ag and 50% Lu, at 10.9×10¹⁴ cations/cm²", "family": "thinner and thicker dipole layers between amorphous silica and largely crystalline hafnia", "design": {"dopant": "Lu", "codopant": "Ag", "share": 50, "cations": 12}, "added_cations_1e14_per_cm2": {"Ag": 5.44, "Lu": 5.44}, "method": "Learned potentials made this structure. NEP89 quenched the two films, and PET-MAD relaxed them, and then, with every mass set to 25 u, melted the middle of the stack at 5000 K, held it at 3200 K for 4.5 ps, cooled it to 1400 K in 9 ps and then to 100 K, and relaxed it. r²SCAN at 500 eV (PAW, Γ point, dipole correction) then relaxed it for up to 12 steps, towards 0.12 eV/Å. Atoms tagged 0 stayed where the potentials put them, and those tagged 2 moved as one body. The undoped stacks' and crystalline oxides' values were calculated beforehand in the DFT code, with the same PAW files. A threshold shift is the vacuum step of a blank, which is the same stack with a layer of HfO₂, less this stack's. The blank's layer has as many cations as this one. What HSE06 adds to the blank is taken from a blank with eight. No cell was tested for whether bonds still join the silica to the hafnia.", "check_against_measurements": "At this dose the method failed its check. With La, Al and Y, mean shifts from the blank were 0.37 V off, where predicting no shift gives 0.29, though the three came out in the measured order. From the stack with no layer, which wasn't the check's zero, they were 0.20 V off. The measured values were interpolated or scaled from other doses, and the other elements and quantities are unchecked at this one. No measured shift was compared for Ag. No measured shift was compared for Lu.", "limits": "There is no silicon channel, gate metal or fixed charge, and the layer was put at the interface by hand. The potentials have no explicit long-range electrostatics. PET-MAD's energies favour large dipoles more than r²SCAN's do, so it probably exaggerates differences between layers. The slab's free faces can set its gap. The melt's height is fixed by an assumed volume for each oxide, which the added thickness mostly repeats.", "note": "This is one small glass. Its step scatters from glass to glass by 0.6 to 1.2 V, depending on the layer, so only the mean of many is a prediction. A state's shares are as the DFT code divides it among the atoms, and another division would give other shares.", "zero_of_the_shifts": "The blank only adds HfO₂ to HfO₂, which should shift nothing, yet its vacuum step lies 0.41 ± 0.05 V from that of the stack with no layer, for an unknown cause. So the zero of these shifts is unsure by about that much, and those from the blank were mostly more negative than the measured ones.", "threshold_shift_of_all_cells_V": {"mean": -1.001, "standard_error": 0.092, "cells": 122, "mean_from_the_stack_with_no_layer": -0.573}, "r2SCAN": {"vacuum_step_hafnia_less_silica_eV": -1.33, "slab_gap_eV": 2.947, "highest_filled_state_shares": {"O": 0.45, "Si": 0.02, "Hf": 0.0, "Ag": 0.51, "Lu": 0.02}, "lowest_empty_state_shares": {"O": 0.5, "Si": 0.06, "Hf": 0.05, "Ag": 0.33, "Lu": 0.05}, "threshold_shift_V": -0.326, "largest_force_left_eV_per_angstrom": 0.113, "dopants": {"Ag": {"effective_coordination_number": 2.55, "oxygen_bond_angstrom": 2.225, "share_of_its_oxygens_on_Si": 0.73, "share_of_its_oxygens_on_Hf": 0.13}, "Lu": {"effective_coordination_number": 4.44, "oxygen_bond_angstrom": 2.144, "share_of_its_oxygens_on_Si": 0.61, "share_of_its_oxygens_on_Hf": 0.35}}, "Si_O_Si_bridges": 37, "oxygens_on_one_Si": 21, "O_O_bonds": 0}, "structure_from_the_learned_potentials": {"cell_angstrom": [10.5, 10.5, 30.0], "elements": "O Si O O Si O O O O O O O Si Si O O Si Si O O Si O O O O O O Si Si O Si Si O Si Si Si O Si O O O Si Si O O O O O Si Si O O Si Si O O O O O O Si O O O O Si O O O O Si O O O O Hf O O Hf O O O O O O O Hf O O O O O O Hf O O O O Hf O O O Hf Hf O O Hf Hf O O O O O O O O Hf O Hf O Hf Hf O Hf O Hf O Hf O Hf Hf O Hf O O Hf O Hf Hf O O Hf O Hf Ag O Lu Lu Ag Ag O O Ag Ag O O O Lu O Lu O O Lu Lu O O Ag O", "tags": "111010100010011100000100100111111011000101011111000100100001010010110010122222112211112221212122112212111122211111121222122221212111212122211211111111111111111111111111", "positions_angstrom": [[2.983, 4.457, 10.463], [7.544, 8.966, 17.689], [4.82, 3.463, 14.085], [10.174, 3.996, 5.26], [5.037, 0.335, 11.155], [6.128, 1.006, 5.737], [5.404, 1.515, 10.046], [4.032, 7.667, 8.361], [0.287, 7.834, 7.575], [8.171, 8.088, 7.925], [2.797, 7.463, 12.967], [9.475, 1.37, 5.651], [5.433, 10.312, 6.632], [2.712, 3.568, 9.206], [5.234, 6.88, 12.204], [6.582, 10.398, 11.619], [9.619, 8.668, 8.325], [2.504, 10.096, 6.893], [2.319, 4.42, 5.638], [2.261, 8.677, 6.091], [0.765, 8.012, 6.031], [6.874, 6.85, 9.971], [1.303, 0.606, 6.52], [10.314, 9.224, 5.42], [4.998, 8.645, 14.146], [5.412, 8.695, 6.314], [7.575, 3.194, 5.561], [9.71, 8.978, 11.503], [1.714, 7.486, 11.78], [0.882, 6.122, 11.572], [4.362, 7.357, 13.458], [5.446, 4.892, 14.644], [10.385, 4.263, 9.842], [4.936, 7.294, 7.057], [10.442, 5.94, 16.397], [10.401, 4.801, 11.434], [6.409, 2.52, 7.864], [6.594, 1.3, 8.925], [6.242, 6.45, 7.504], [7.833, 2.164, 12.201], [8.523, 5.543, 8.483], [7.902, 0.815, 11.342], [10.264, 0.127, 6.304], [7.975, 1.171, 9.732], [8.916, 5.169, 11.84], [0.679, 8.714, 12.123], [4.386, 9.56, 10.361], [9.776, 8.608, 9.922], [9.132, 2.937, 5.968], [0.816, 5.0, 5.892], [6.099, 10.469, 8.115], [9.338, 0.078, 11.635], [6.217, 2.586, 6.239], [9.75, 4.507, 8.357], [8.589, 8.165, 12.308], [9.269, 3.171, 7.572], [0.504, 5.069, 7.49], [4.152, 6.164, 6.18], [0.719, 6.55, 5.327], [2.41, 7.855, 10.347], [3.755, 4.588, 6.411], [4.424, 6.12, 14.578], [2.544, 9.824, 8.485], [3.454, 4.271, 7.974], [6.583, 7.803, 17.067], [7.463, 6.754, 8.497], [8.921, 6.502, 16.095], [1.983, 2.22, 9.114], [3.888, 0.28, 6.491], [4.923, 3.544, 5.912], [3.356, 8.762, 9.414], [9.679, 10.195, 7.767], [6.478, 4.162, 20.911], [2.747, 2.432, 22.72], [0.022, 2.423, 22.915], [4.152, 7.673, 23.21], [2.78, 0.674, 24.671], [8.031, 0.675, 24.672], [7.568, 2.618, 20.687], [6.121, 4.54, 16.059], [0.015, 5.92, 22.92], [8.025, 4.174, 24.686], [3.571, 1.98, 18.86], [3.403, 4.148, 20.995], [6.239, 6.006, 19.074], [3.947, 7.697, 21.1], [9.398, 4.17, 23.211], [2.775, 4.172, 24.681], [0.341, 0.668, 24.73], [7.791, 9.994, 16.5], [2.739, 5.917, 22.723], [1.416, 7.704, 20.767], [7.989, 5.918, 22.725], [7.778, 9.346, 20.637], [7.998, 2.434, 22.725], [0.022, 9.418, 22.912], [3.958, 0.688, 21.078], [0.855, 5.512, 19.738], [1.489, 2.422, 24.303], [8.028, 7.671, 24.676], [6.468, 9.385, 18.921], [5.587, 7.678, 24.74], [7.547, 5.87, 20.639], [2.524, 9.397, 20.596], [10.243, 4.445, 17.124], [8.289, 2.94, 18.804], [4.151, 4.174, 23.21], [6.74, 2.426, 24.308], [5.268, 9.422, 22.919], [1.943, 2.44, 14.943], [0.825, 2.611, 19.554], [8.692, 2.786, 15.052], [8.847, 5.927, 19.018], [9.111, 4.14, 21.038], [6.054, 1.18, 17.547], [0.337, 7.671, 24.735], [10.03, 4.117, 19.099], [5.591, 0.674, 24.733], [9.403, 7.669, 23.208], [5.584, 4.174, 24.739], [5.084, 0.637, 19.13], [4.157, 0.676, 23.207], [2.776, 7.671, 24.678], [6.735, 5.923, 24.311], [5.272, 2.427, 22.918], [2.645, 2.294, 20.59], [5.265, 5.926, 22.924], [5.086, 7.634, 19.37], [2.746, 9.421, 22.722], [10.483, 7.464, 19.315], [2.645, 5.988, 20.544], [0.988, 9.4, 18.989], [1.488, 9.418, 24.303], [6.597, 0.836, 20.51], [7.998, 9.421, 22.723], [0.018, 0.662, 19.373], [0.334, 4.17, 24.737], [9.408, 0.67, 23.205], [6.738, 9.423, 24.305], [3.752, 0.144, 15.857], [6.201, 1.26, 14.635], [1.484, 5.918, 24.307], [6.574, 7.72, 20.893], [7.119, 2.838, 13.88], [2.493, 2.283, 17.009], [6.74, 4.925, 13.601], [7.292, 5.786, 17.254], [7.314, 6.474, 11.981], [4.654, 5.973, 10.178], [2.185, 9.89, 17.115], [0.467, 3.6, 12.383], [9.157, 7.756, 21.032], [0.602, 1.743, 10.803], [3.839, 3.898, 12.251], [3.915, 9.415, 19.051], [9.913, 1.067, 17.595], [1.464, 0.588, 20.874], [3.756, 1.556, 14.305], [3.567, 6.48, 18.901], [8.058, 1.675, 16.898], [9.138, 0.531, 20.854], [8.81, 8.821, 18.734], [0.276, 3.558, 14.511], [5.682, 9.939, 15.597], [0.564, 7.023, 17.433], [4.113, 0.904, 12.315], [9.009, 7.531, 14.278], [0.63, 5.562, 15.0]]}, "structure_after_r2SCAN": {"cell_angstrom": [10.5, 10.5, 30.0], "elements": "O Si O O Si O O O O O O O Si Si O O Si Si O O Si O O O O O O Si Si O Si Si O Si Si Si O Si O O O Si Si O O O O O Si Si O O Si Si O O O O O O Si O O O O Si O O O O Si O O O O Hf O O Hf O O O O O O O Hf O O O O O O Hf O O O O Hf O O O Hf Hf O O Hf Hf O O O O O O O O Hf O Hf O Hf Hf O Hf O Hf O Hf O Hf Hf O Hf O O Hf O Hf Hf O O Hf O Hf Ag O Lu Lu Ag Ag O O Ag Ag O O O Lu O Lu O O Lu Lu O O Ag O", "tags": "111010100010011100000100100111111011000101011111000100100001010010110010122222112211112221212122112212111122211111121222122221212111212122211211111111111111111111111111", "positions_angstrom": [[2.971, 4.44, 10.465], [7.695, 8.869, 17.607], [4.838, 3.438, 14.076], [10.174, 3.996, 5.26], [5.061, 0.304, 11.13], [6.128, 1.006, 5.737], [5.412, 1.51, 10.049], [4.032, 7.667, 8.361], [0.287, 7.834, 7.575], [8.171, 8.088, 7.925], [2.802, 7.456, 12.981], [9.475, 1.37, 5.651], [5.433, 10.312, 6.632], [2.718, 3.556, 9.202], [5.207, 6.792, 12.188], [6.609, 10.38, 11.592], [9.619, 8.668, 8.325], [2.504, 10.096, 6.893], [2.319, 4.42, 5.638], [2.261, 8.677, 6.091], [0.765, 8.012, 6.031], [6.88, 6.856, 9.973], [1.303, 0.606, 6.52], [10.314, 9.224, 5.42], [5.06, 8.576, 14.118], [5.412, 8.695, 6.314], [7.575, 3.194, 5.561], [9.724, 8.97, 11.498], [1.726, 7.484, 11.783], [0.898, 6.121, 11.559], [4.37, 7.301, 13.45], [5.469, 4.864, 14.638], [10.387, 4.261, 9.838], [4.936, 7.294, 7.057], [10.6, 5.881, 16.318], [10.417, 4.803, 11.426], [6.409, 2.52, 7.864], [6.594, 1.3, 8.925], [6.242, 6.45, 7.504], [7.853, 2.165, 12.166], [8.523, 5.543, 8.483], [7.922, 0.808, 11.317], [10.264, 0.127, 6.304], [7.985, 1.167, 9.712], [8.934, 5.181, 11.838], [0.686, 8.707, 12.133], [4.429, 9.531, 10.331], [9.787, 8.594, 9.922], [9.132, 2.937, 5.968], [0.816, 5.0, 5.892], [6.099, 10.469, 8.115], [9.351, 0.068, 11.625], [6.217, 2.586, 6.239], [9.75, 4.507, 8.357], [8.599, 8.156, 12.304], [9.269, 3.171, 7.572], [0.504, 5.069, 7.49], [4.152, 6.164, 6.18], [0.719, 6.55, 5.327], [2.42, 7.864, 10.357], [3.755, 4.588, 6.411], [4.426, 6.076, 14.585], [2.544, 9.824, 8.485], [3.454, 4.271, 7.974], [6.736, 7.695, 17.008], [7.463, 6.754, 8.497], [9.069, 6.426, 16.04], [2.005, 2.199, 9.096], [3.888, 0.28, 6.491], [4.923, 3.544, 5.912], [3.361, 8.758, 9.408], [9.679, 10.195, 7.767], [6.664, 4.07, 20.86], [2.918, 2.333, 22.638], [0.192, 2.325, 22.833], [4.322, 7.575, 23.128], [2.95, 0.576, 24.589], [8.202, 0.577, 24.59], [7.747, 2.53, 20.602], [6.169, 4.5, 16.037], [0.186, 5.822, 22.837], [8.196, 4.076, 24.604], [3.744, 1.896, 18.787], [3.583, 4.053, 20.927], [6.411, 5.906, 19.017], [4.121, 7.592, 21.013], [9.569, 4.072, 23.129], [2.946, 4.074, 24.599], [0.511, 0.57, 24.648], [7.934, 9.912, 16.424], [2.909, 5.819, 22.641], [1.591, 7.601, 20.693], [8.159, 5.82, 22.643], [7.937, 9.252, 20.551], [8.168, 2.336, 22.643], [0.192, 9.32, 22.829], [4.131, 0.593, 20.996], [1.029, 5.414, 19.645], [1.659, 2.324, 24.221], [8.198, 7.573, 24.594], [6.631, 9.309, 18.835], [5.757, 7.58, 24.658], [7.725, 5.785, 20.567], [2.692, 9.298, 20.514], [10.397, 4.374, 17.028], [8.43, 2.895, 18.706], [4.322, 4.076, 23.128], [6.91, 2.328, 24.225], [5.438, 9.324, 22.836], [2.002, 2.379, 14.909], [0.997, 2.528, 19.501], [8.732, 2.753, 15.017], [9.023, 5.832, 18.947], [9.297, 4.036, 20.952], [6.22, 1.111, 17.489], [0.507, 7.573, 24.653], [10.206, 4.025, 19.009], [5.762, 0.576, 24.651], [9.574, 7.571, 23.125], [5.755, 4.076, 24.657], [5.242, 0.542, 19.052], [4.328, 0.578, 23.124], [2.946, 7.573, 24.596], [6.906, 5.825, 24.228], [5.443, 2.328, 22.836], [2.818, 2.205, 20.511], [5.435, 5.828, 22.842], [5.25, 7.531, 19.276], [2.916, 9.323, 22.64], [10.651, 7.365, 19.245], [2.815, 5.887, 20.46], [1.137, 9.303, 18.944], [1.658, 9.32, 24.221], [6.763, 0.755, 20.43], [8.168, 9.323, 22.641], [0.199, 0.575, 19.324], [0.504, 4.072, 24.655], [9.579, 0.572, 23.123], [6.908, 9.325, 24.223], [3.882, 0.088, 15.826], [6.248, 1.22, 14.554], [1.654, 5.82, 24.225], [6.737, 7.641, 20.81], [7.148, 2.819, 13.851], [2.614, 2.24, 16.97], [6.756, 4.906, 13.586], [7.455, 5.665, 17.199], [7.315, 6.467, 11.984], [4.692, 5.911, 10.151], [2.292, 9.789, 17.01], [0.487, 3.596, 12.362], [9.32, 7.653, 20.957], [0.646, 1.76, 10.816], [3.752, 3.939, 12.306], [4.076, 9.316, 18.963], [10.064, 0.994, 17.561], [1.644, 0.495, 20.807], [3.822, 1.502, 14.273], [3.737, 6.366, 18.817], [8.212, 1.605, 16.836], [9.303, 0.448, 20.781], [8.955, 8.7, 18.654], [0.34, 3.504, 14.497], [5.805, 9.885, 15.53], [0.727, 6.947, 17.362], [4.124, 0.842, 12.292], [9.07, 7.484, 14.249], [0.776, 5.52, 14.914]]}, "run_times": ["melt and quench of 2 cells with the learned potential PET-MAD, 64 runs (168 atoms): 2,308 to 5,326 s each on 4 vCPUs (AMD EPYC, Intel Xeon).", "r²SCAN relaxation, 125 runs (168 atoms): 147 to 1,434 s each on 16 vCPUs (AMD EPYC, Intel Xeon).", "HSE06 single point, 4 runs (168 atoms): 546 to 1,213 s each on 16 vCPUs (AMD EPYC, Intel Xeon)."]}